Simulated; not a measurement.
{"material": "amorphous SiO₂/largely crystalline HfO₂ with an oxide layer of 50% Mo and 50% Yb", "family": "dipole layers between amorphous silica and largely crystalline hafnia", "design": {"dopant": "Yb", "codopant": "Mo", "share": 50}, "added_cations_1e14_per_cm2": {"Mo": 3.63, "Yb": 3.63}, "method": "Learned potentials made this structure. NEP89 quenched the two films, and PET-MAD relaxed them, and then, with every mass set to 25 u, melted the middle of the stack at 5000 K, held it at 3200 K for 4.5 ps, cooled it to 1400 K in 9 ps and then to 100 K, and relaxed it. r²SCAN in VASP at 420 eV (PAW, Γ point, dipole correction) then relaxed it for up to 12 steps, towards 0.12 eV/Å. Atoms tagged 0 stayed where the potentials put them, and those tagged 2 moved as one body. A threshold shift is the vacuum step of a blank, which is the same stack with a layer of HfO₂, less this stack's. The learned potential is poor for open 4f shells, so it melted Lu in place of Yb, and only the DFT relaxation tells the two apart. There Yb is trivalent, with its 4f electrons held in the core, so their levels are left out of the gap. Our DFT code has no PAW file of Eu, Gd or Yb with 4f in the core, so VASP calculated these cells. The undoped ones are our DFT code's.", "check_against_measurements": "This method missed its check: for six elements, differences between mean shifts were 0.32 V off, where 0.25 was allowed and predicting no change gives 0.44. That supports a large change's direction, and not its size. The other quantities are unchecked. No measured shift was compared for Mo. No measured shift was compared for Yb.", "limits": "There is no silicon channel, gate metal or fixed charge, and the layer was put at the interface by hand. The potentials have no explicit long-range electrostatics. PET-MAD's energies favour large dipoles more than r²SCAN's do, so it probably exaggerates differences between layers. The slab's free faces can set its gap. The melt's height is fixed by an assumed volume for each oxide, which the added thickness mostly repeats.", "note": "This is one small glass. Its step scatters from glass to glass by 0.6 to 1.2 V, depending on the layer, so only the mean of many is a prediction. A state's shares are of its weight inside VASP's PAW spheres, and another division would give other shares.", "zero_of_the_shifts": "The blank only adds HfO₂ to HfO₂, which should shift nothing, yet its vacuum step lies 0.26 ± 0.05 V from that of the stack with no layer, for an unknown cause. So the zero of these shifts is unsure by about that much, and those from the blank were mostly more negative than the measured ones. This layer's mean shift is negative from the blank and positive from the stack with no layer, so the calculation doesn't show which way it moves a threshold.", "threshold_shift_of_all_cells_V": {"mean": -0.118, "standard_error": 0.078, "cells": 128, "mean_from_the_stack_with_no_layer": 0.147}, "r2SCAN": {"vacuum_step_hafnia_less_silica_eV": -2.518, "slab_gap_eV": 1.181, "highest_filled_state_shares": {"O": 0.94, "Si": 0.01, "Hf": 0.04, "Mo": 0.0, "Yb": 0.02}, "lowest_empty_state_shares": {"O": 0.21, "Si": 0.0, "Hf": 0.06, "Mo": 0.7, "Yb": 0.02}, "threshold_shift_V": 0.933, "largest_force_left_eV_per_angstrom": 0.834, "dopants": {"Mo": {"effective_coordination_number": 4.01, "oxygen_bond_angstrom": 1.802, "share_of_its_oxygens_on_Si": 0.06, "share_of_its_oxygens_on_Hf": 0.53}, "Yb": {"effective_coordination_number": 5.05, "oxygen_bond_angstrom": 2.187, "share_of_its_oxygens_on_Si": 0.4, "share_of_its_oxygens_on_Hf": 0.5}}, "Si_O_Si_bridges": 41, "oxygens_on_one_Si": 14, "O_O_bonds": 0}, "structure_from_the_learned_potentials": {"cell_angstrom": [10.5, 10.5, 30.0], "elements": "O O Si O O O O Si O O O Si O O O Si O Si Si O O O O O O O Si O Si Si O O O Si O O Si O Si O Si O O O O Si O O Si O Si O O O O Si O O Si O O Si Si O O Si Si O Si Si O O O Hf O Hf O Hf Hf Hf Hf Hf O O O O O Hf O O O O O O O Hf O Hf O Hf O Hf O O Hf O Hf O Hf O O O Hf O O O O Hf O O O O O Hf O Hf Hf O O O Hf O Hf O O O O Hf O Hf O O O O O O O O O O O Mo O Mo O Yb Mo O O O O O O Yb O Yb O Yb Mo O", "tags": "01110110011110011111010011011001010100000110011000001100011110110000110111122212122222121112121122212221112212111122212212121121121111112222212111111111111111111111111111", "positions_angstrom": [[8.967, 6.445, 8.317], [10.421, 2.69, 17.15], [8.252, 2.617, 13.671], [5.137, 6.761, 9.84], [9.405, 0.626, 8.203], [6.795, 5.394, 11.494], [9.23, 5.013, 10.46], [9.169, 3.607, 6.448], [5.308, 5.463, 5.489], [4.109, 3.103, 17.209], [7.249, 8.363, 17.395], [6.261, 6.874, 10.996], [3.607, 6.353, 13.364], [7.286, 8.563, 8.081], [1.901, 3.538, 7.73], [10.435, 7.363, 16.171], [9.702, 8.74, 9.267], [2.043, 4.322, 9.141], [9.634, 10.338, 9.581], [2.784, 9.692, 9.922], [4.008, 9.13, 7.57], [3.611, 4.759, 9.289], [6.119, 5.39, 7.922], [0.86, 5.498, 8.99], [5.793, 0.27, 11.475], [8.399, 10.495, 10.607], [3.455, 10.267, 8.565], [7.935, 1.314, 12.785], [1.715, 10.239, 11.059], [6.698, 5.622, 6.37], [3.082, 10.198, 5.408], [5.906, 6.938, 14.648], [2.336, 0.606, 7.741], [10.0, 3.578, 15.792], [7.866, 4.524, 6.023], [9.431, 2.327, 14.775], [9.377, 0.523, 6.576], [7.292, 7.122, 6.014], [1.704, 3.716, 6.127], [3.676, 7.601, 5.274], [1.979, 0.696, 6.146], [2.307, 1.059, 11.825], [5.602, 7.718, 12.192], [3.804, 6.419, 7.454], [4.608, 0.813, 9.088], [2.701, 2.623, 11.582], [6.76, 2.094, 10.332], [8.884, 2.026, 6.124], [8.414, 7.812, 8.991], [9.402, 3.874, 8.033], [4.685, 5.792, 8.645], [0.396, 0.261, 5.998], [1.801, 3.309, 10.38], [8.792, 4.578, 16.044], [2.661, 4.949, 5.564], [9.754, 5.168, 8.938], [0.123, 4.007, 5.766], [6.562, 9.582, 14.888], [7.315, 0.899, 11.352], [0.206, 6.601, 17.576], [7.624, 7.556, 10.392], [7.172, 8.71, 6.447], [8.399, 5.178, 11.827], [2.618, 3.493, 12.913], [8.358, 9.813, 6.078], [4.127, 9.036, 5.953], [3.829, 6.07, 5.871], [2.122, 2.226, 5.57], [4.802, 7.378, 13.584], [5.228, 1.451, 10.437], [5.762, 9.239, 5.781], [0.477, 0.382, 10.213], [8.645, 7.269, 19.68], [7.288, 3.285, 19.095], [4.029, 8.827, 14.11], [3.795, 9.274, 23.191], [0.294, 5.392, 24.671], [2.042, 1.437, 24.295], [5.352, 0.349, 20.616], [7.291, 4.029, 23.201], [5.383, 5.655, 20.649], [2.044, 6.689, 24.299], [9.033, 5.44, 22.72], [7.295, 7.837, 24.726], [9.031, 0.189, 22.708], [0.293, 7.835, 24.722], [0.717, 0.744, 18.67], [0.293, 4.026, 23.197], [0.577, 6.575, 20.21], [8.81, 7.333, 15.683], [5.728, 9.736, 19.002], [5.546, 8.159, 22.91], [7.31, 4.616, 20.987], [2.042, 5.439, 22.716], [0.215, 9.339, 21.004], [0.11, 8.132, 18.91], [7.291, 2.584, 24.724], [7.293, 9.275, 23.192], [9.04, 2.913, 22.908], [9.23, 5.539, 20.587], [9.042, 8.159, 22.907], [0.292, 9.274, 23.193], [7.288, 0.142, 24.666], [0.24, 4.224, 21.086], [5.742, 2.689, 15.973], [1.96, 8.925, 19.124], [9.039, 1.439, 24.294], [5.541, 2.913, 22.91], [1.864, 0.094, 20.397], [5.544, 5.441, 22.718], [5.8, 2.208, 20.053], [3.53, 1.147, 19.767], [0.075, 2.693, 19.274], [3.059, 5.481, 15.792], [3.794, 0.14, 24.664], [2.045, 2.91, 22.905], [0.293, 2.583, 24.717], [9.215, 0.241, 20.671], [5.54, 0.19, 22.706], [3.794, 7.834, 24.722], [6.945, 2.354, 17.412], [2.043, 8.16, 22.907], [9.103, 4.284, 19.046], [5.545, 6.688, 24.304], [5.595, 4.556, 18.961], [1.992, 5.185, 13.782], [5.541, 1.435, 24.294], [4.698, 1.078, 15.238], [3.892, 4.166, 21.065], [0.285, 0.142, 24.664], [3.943, 3.061, 19.198], [6.118, 7.374, 19.89], [2.091, 5.263, 20.464], [0.372, 1.449, 20.972], [3.797, 9.539, 21.052], [0.779, 4.192, 15.087], [7.29, 5.393, 24.682], [9.042, 6.69, 24.303], [3.79, 2.582, 24.724], [3.793, 4.026, 23.198], [2.04, 0.187, 22.712], [3.625, 6.691, 20.533], [3.793, 5.392, 24.673], [7.286, 9.813, 20.996], [0.902, 5.903, 12.413], [8.621, 0.142, 16.33], [8.603, 1.875, 19.742], [5.741, 4.732, 16.161], [3.106, 5.113, 18.57], [1.934, 3.331, 19.523], [0.075, 8.891, 16.843], [4.199, 5.325, 17.048], [0.828, 7.123, 14.868], [7.308, 8.585, 19.078], [1.214, 9.093, 12.023], [3.986, 8.296, 19.069], [8.142, 9.227, 15.373], [3.9, 9.433, 16.949], [9.162, 9.312, 13.957], [8.68, 6.354, 12.925], [2.029, 0.14, 15.372], [8.955, 9.574, 18.991], [8.663, 3.828, 12.691], [0.22, 0.565, 16.578], [4.665, 6.953, 17.494], [0.021, 7.665, 12.935], [4.249, 2.541, 11.068], [7.541, 5.666, 14.766], [3.704, 10.089, 15.37], [6.906, 3.178, 14.401]]}, "structure_after_r2SCAN": {"cell_angstrom": [10.5, 10.5, 30.0], "elements": "O O Si O O O O Si O O O Si O O O Si O Si Si O O O O O O O Si O Si Si O O O Si O O Si O Si O Si O O O O Si O O Si O Si O O O O Si O O Si O O Si Si O O Si Si O Si Si O O O Hf O Hf O Hf Hf Hf Hf Hf O O O O O Hf O O O O O O O Hf O Hf O Hf O Hf O O Hf O Hf O Hf O O O Hf O O O O Hf O O O O O Hf O Hf Hf O O O Hf O Hf O O O O Hf O Hf O O O O O O O O O O O Mo O Mo O Yb Mo O O O O O O Yb O Yb O Yb Mo O", "tags": "01110110011110011111010011011001010100000110011000001100011110110000110111122212122222121112121122212221112212111122212212121121121111112222212111111111111111111111111111", "positions_angstrom": [[8.967, 6.445, 8.317], [10.567, 2.637, 16.958], [8.37, 2.495, 13.582], [5.136, 6.76, 9.853], [9.405, 0.626, 8.203], [6.797, 5.37, 11.506], [9.25, 4.921, 10.466], [9.169, 3.607, 6.448], [5.308, 5.463, 5.489], [4.119, 3.15, 17.057], [7.19, 8.174, 17.259], [6.29, 6.852, 10.968], [3.966, 6.29, 13.569], [7.286, 8.563, 8.081], [1.901, 3.538, 7.73], [10.432, 7.392, 16.056], [9.744, 8.702, 9.244], [2.047, 4.338, 9.126], [9.646, 10.302, 9.546], [2.758, 9.735, 9.939], [4.008, 9.13, 7.57], [3.614, 4.765, 9.291], [6.119, 5.39, 7.922], [0.86, 5.498, 8.99], [5.841, 0.364, 11.486], [8.322, 10.37, 10.459], [3.455, 10.267, 8.565], [8.237, 1.342, 12.497], [1.726, 10.328, 11.081], [6.698, 5.622, 6.37], [3.082, 10.198, 5.408], [6.269, 7.276, 14.611], [2.336, 0.606, 7.741], [10.134, 3.523, 15.617], [7.866, 4.524, 6.023], [9.6, 2.212, 14.642], [9.377, 0.523, 6.576], [7.292, 7.122, 6.014], [1.704, 3.716, 6.127], [3.676, 7.601, 5.274], [1.979, 0.696, 6.146], [2.328, 1.16, 11.813], [5.717, 7.733, 12.184], [3.804, 6.419, 7.454], [4.608, 0.813, 9.088], [2.758, 2.708, 11.55], [6.805, 2.09, 10.194], [8.884, 2.026, 6.124], [8.414, 7.812, 8.991], [9.402, 3.874, 8.033], [4.685, 5.792, 8.645], [0.396, 0.261, 5.998], [1.802, 3.349, 10.384], [8.838, 4.434, 15.834], [2.661, 4.949, 5.564], [9.754, 5.168, 8.938], [0.123, 4.007, 5.766], [6.104, 9.825, 14.936], [7.372, 0.899, 11.207], [0.139, 6.546, 17.438], [7.663, 7.503, 10.39], [7.172, 8.71, 6.447], [8.404, 5.159, 11.793], [2.72, 3.63, 12.861], [8.358, 9.813, 6.078], [4.127, 9.036, 5.953], [3.829, 6.07, 5.871], [2.122, 2.226, 5.57], [4.99, 7.491, 13.595], [5.257, 1.5, 10.395], [5.762, 9.239, 5.781], [0.426, 0.387, 10.272], [8.707, 7.274, 19.566], [7.339, 3.235, 18.871], [4.076, 8.804, 14.019], [3.853, 9.227, 22.928], [0.352, 5.346, 24.408], [2.1, 1.391, 24.031], [5.4, 0.33, 20.384], [7.349, 3.983, 22.938], [5.444, 5.624, 20.4], [2.102, 6.643, 24.036], [9.091, 5.394, 22.456], [7.353, 7.791, 24.463], [9.089, 0.143, 22.445], [0.351, 7.789, 24.459], [0.651, 0.667, 18.518], [0.351, 3.98, 22.933], [0.635, 6.523, 20.005], [8.857, 7.332, 15.514], [5.787, 9.726, 18.784], [5.604, 8.113, 22.647], [7.368, 4.577, 20.748], [2.1, 5.392, 22.453], [0.25, 9.312, 20.78], [0.154, 8.114, 18.758], [7.348, 2.538, 24.461], [7.35, 9.229, 22.928], [9.098, 2.867, 22.644], [9.294, 5.495, 20.328], [9.1, 8.113, 22.644], [0.35, 9.228, 22.93], [7.345, 0.096, 24.402], [0.29, 4.182, 20.854], [5.702, 2.642, 15.777], [2.019, 8.891, 18.986], [9.097, 1.393, 24.03], [5.599, 2.867, 22.647], [1.909, 0.076, 20.171], [5.602, 5.395, 22.454], [5.845, 2.181, 19.841], [3.572, 1.126, 19.574], [0.13, 2.672, 19.059], [2.94, 5.502, 15.779], [3.852, 0.093, 24.401], [2.102, 2.864, 22.642], [0.351, 2.536, 24.454], [9.288, 0.23, 20.41], [5.598, 0.144, 22.443], [3.851, 7.788, 24.458], [6.893, 2.289, 17.237], [2.101, 8.114, 22.644], [9.151, 4.243, 18.808], [5.602, 6.642, 24.041], [5.679, 4.534, 18.724], [2.144, 5.312, 13.702], [5.599, 1.389, 24.031], [4.35, 1.281, 15.085], [3.966, 4.129, 20.844], [0.343, 0.096, 24.401], [3.991, 3.032, 19.02], [6.189, 7.338, 19.736], [2.157, 5.234, 20.24], [0.427, 1.426, 20.771], [3.877, 9.514, 20.821], [0.814, 4.264, 14.859], [7.348, 5.346, 24.418], [9.1, 6.644, 24.04], [3.848, 2.536, 24.46], [3.851, 3.98, 22.935], [2.098, 0.141, 22.448], [3.698, 6.654, 20.318], [3.851, 5.346, 24.41], [7.344, 9.813, 20.77], [1.194, 6.142, 12.294], [8.571, -0.285, 15.962], [8.657, 1.857, 19.511], [5.693, 4.687, 15.779], [3.204, 5.084, 18.444], [1.991, 3.28, 19.324], [0.201, 8.856, 16.807], [4.237, 5.296, 16.864], [0.871, 7.204, 14.768], [7.348, 8.57, 18.91], [1.245, 9.241, 12.131], [4.044, 8.286, 18.843], [7.635, 9.042, 14.989], [3.939, 9.542, 16.839], [8.431, 9.132, 13.46], [8.778, 6.356, 12.814], [1.932, -0.026, 15.259], [8.96, 9.553, 18.741], [8.6, 3.93, 12.856], [0.062, 0.44, 16.379], [4.75, 6.925, 17.308], [0.027, 7.722, 12.853], [4.299, 2.612, 11.02], [7.717, 5.676, 14.662], [3.67, 10.12, 15.229], [6.954, 2.736, 14.299]]}, "run_times": ["melt and quench of 2 cells with the learned potential PET-MAD, 64 runs (170 atoms): 2,215 to 4,688 s each on 4 vCPUs (AMD EPYC, Intel Xeon).", "r²SCAN relaxation in VASP, 128 runs (170 atoms): 1,305 to 7,396 s each on 16 vCPUs (AMD EPYC, Intel Xeon).", "HSE06 single point in VASP, 4 runs (170 atoms): 1,923 to 3,424 s each on 16 vCPUs (AMD EPYC, Intel Xeon)."]}